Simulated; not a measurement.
{"formula": "La3Ag3Sb4", "space_group": "I-43d", "property": "band gap", "method": {"name": "HSE06, without phonons or spin–orbit coupling, but for the values that name the coupling", "program": "dft", "known_error": "In our tests on 80 compounds of Cu or Ag, HSE06 missed the measured gap by 0.35 eV on average, and was usually too narrow."}, "notes": ["HSE06's band edges were sought on its k-mesh, at points where the ground state's bands lie at or near their edges, and where its own levels pointed to a narrower gap. So a place that symmetry doesn't fix is usually taken from those bands, and is only rough.", "The change that spin–orbit coupling makes to the gap is from HSE06 made self-consistent with it.", "HSE06's band edges weren't searched for again with the coupling, so its gap with that may really be narrower.", "Coordinates of k are in the reciprocal axes of the conventional cell."], "caution": "The crystal's structure or ground state is in some doubt; see the notes after the results.", "structure": {"cell": {"a": 10.175}, "sites": [["La", "12a", 0.375, 0, 0.25], ["Ag", "12b", 0.875, 0, 0.25], ["Sb", "16c", 0.0824, 0.0824, 0.0824]], "relaxed_in": "r²SCAN+rVV10", "starting_structure": "a calculated one from the Alexandria database"}, "values": {"band_gap_eV": 0.81, "gap_type": "indirect", "valence_top_at": "near k = (0.33, 0, 0)", "conduction_bottom_at": "Γ", "least_direct_gap_eV": 0.93, "least_direct_gap_at": "Γ", "band_gap_with_spin_orbit_eV": 0.67, "least_direct_gap_with_spin_orbit_eV": 0.81}, "ground_state": {"method": "r²SCAN+rVV10", "program": "dft", "energy_above_hull_meV_per_atom": 44, "band_gap_eV": 0.67, "band_gap_with_spin_orbit_eV": 0.56, "magnetic_order": "none"}, "notes_on_the_results": {"notes": ["At their nearest, the two edges' k-points lie 0.21 Å⁻¹ apart.", "The remaining notes are on the crystal's structure and ground state.", "The ground state's band edges weren't searched for again with spin–orbit coupling, so its gap with that may be too wide."]}, "run_times": {"this_property": ["HSE06 single point with band energies, 2 runs (20 atoms): 18 s (2×2×2 k-mesh, bands at 1 k-point) and 81 s (3×3×3 k-mesh, bands at 3 k-points) on 16 vCPUs (Intel Xeon).", "HSE06+SOC single point with band energies (20 atoms, 2×2×2 k-mesh, bands at 1 k-point): 1.9 min on 32 vCPUs (Intel Xeon).", "Together these used 87 vCPU-minutes."]}}